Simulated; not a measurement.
{"formula": "ErVO4", "space_group": "I4_1/amd", "property": "the elastic constants, and the bulk, shear and Young's moduli", "method": {"name": "small strains, starting from the crystal as relaxed in vdW-DF-cx", "program": "VASP 6.6.1", "run_in": "vdW-DF-cx", "as_run": ["VASP strained the relaxed crystal, in vdW-DF-cx."], "in_general": "The cell is strained slightly along each independent direction, its atoms are relaxed, and the elastic constants are read from the stresses, in the ground state's own method and magnetic order. The moduli are Hill's means for a dense polycrystal at 0 K. They say how a perfect crystal gives at first, and nothing of when it yields or breaks. Our DFT code, VASP or ABINIT gives the forces and stresses, and our own scripts fit the constants to them. Outside our DFT code they also relax the atoms, and they correct VASP's stress for its cutoff.", "caveats": ["Our PAW files hold the 4f electrons of Er in the core, as those of a trivalent ion, so its 4f moments and levels are left out unless a method treats that shell by name."]}, "notes": ["VASP strained the relaxed crystal, in vdW-DF-cx."], "caution": "Some of these results are doubtful; see the notes after them.", "structure": {"origin_choice": 2, "cell": {"a": 7.065, "c": 6.223}, "sites": [["Er", "4a", 0, 0.75, 0.125], ["V", "4b", 0, 0.25, 0.375], ["O", "16h", 0, 0.0639, 0.1991]], "relaxed_in": "vdW-DF-cx", "starting_structure": "a measured one from the Crystallography Open Database"}, "values": {"bulk_modulus_in_GPa": 145, "shear_modulus_in_GPa": 54, "Young's_modulus_in_GPa": 145}, "notes_on_the_results": {"notes": ["Elastic constants in GPa (atoms relaxed under strains of about 1%, x along a and y in the plane of a and b): C₁₁ = 266, C₁₂ = 53.9, C₁₃ = 88.6, C₃₃ = 322, C₄₄ = 47.7, C₆₆ = 19.1.", "A polycrystal, by Hill's mean: bulk modulus 145 GPa, shear modulus 54.2 GPa, Young's modulus 145 GPa, Poisson's ratio 0.33. The crystal is so anisotropic that the mean is only a rough guide, since Reuss's and Voigt's bounds put the shear modulus between 43.9 and 64.4 GPa."]}, "run_times": {"this_calculation": ["The learned potential PET-OMat, finite-difference Hessian to precondition DFT's relaxation, 4 runs (12 atoms): 9 to 11 s each on 4 vCPUs (AMD EPYC), summing to 40 s.", "VASP, vdW-DF-cx relaxation in a fixed cell for the elastic constants, 4 runs (12 atoms, 5×5×5 k-mesh): from 3.2 min (3 steps) to 4.7 min (4 steps) on 16 vCPUs, summing to 16 min.", "Together these used 4.3 vCPU-hours."]}}